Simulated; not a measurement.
{"formula": "CsK3Cd2H8", "space_group": "P-3m1", "property": "effective masses", "method": {"name": "r²SCAN without spin–orbit coupling or phonons, as the bare bands' conductivity masses, averaged over each edge's carriers at 300 K", "program": "The DFT code and BoltzTraP2 26.3.1", "known_error": "We have no test on bands as narrow as its holes', whose masses depend strongly on the functional, and whose real carriers often hop as small polarons, while in our tests the electrons' masses of 12 semiconductors were 8% off HSE06's."}, "notes": ["A carrier's mass is the harmonic mean over directions.", "The distance to the next band is the least at one k-point, among the states within 0.1 eV of the edge.", "Coordinates of k are in the reciprocal axes of the conventional cell.", "The remaining notes are on the crystal's structure and ground state.", "The gap in r²SCAN is typically 20 to 30% too narrow, by our tests."], "values": {"electron_mass_mₑ": 0.96, "electron_masses_by_direction_mₑ": {"in the ab plane": 0.84, "along c": 1.3}, "electron_density_of_states_mass_mₑ": 0.94, "effective_density_of_conduction_states_at_300_K_per_cm3": 2.3e+19, "conduction_bottom_at": "Γ", "distance_to_the_next_conduction_band_eV": 1.52, "hole_mass_mₑ": 3.6, "hole_masses_by_direction_mₑ": {"in the ab plane": 3.0, "along c": 5.7}, "hole_density_of_states_mass_mₑ": 9.6, "effective_density_of_valence_states_at_300_K_per_cm3": 7.5e+20, "valence_top_at": "near k = (0.18, 0, 0.2)", "distance_to_the_next_valence_band_eV": 0.13}, "structure": {"cell": {"a": 6.02, "c": 9.898}, "sites": [["Cs", "1a", 0, 0, 0], ["K", "1b", 0, 0, 0.5], ["K", "2d", "1/3", "2/3", 0.2705], ["Cd", "2d", "1/3", "2/3", 0.7], ["H", "2d", "1/3", "2/3", 0.5187], ["H", "6i", 0.1681, 0.8319, 0.7581]], "relaxed_in": "r²SCAN", "starting_structure": "a calculated one from the Alexandria database"}, "ground_state": {"method": "r²SCAN", "program": "dft", "energy_above_hull_meV_per_atom": 62, "magnetic_order": "none"}, "notes_on_the_results": {"notes": ["The valence band comes within 0.02 eV of its top at Γ too."]}, "run_times": {"this_property": ["r²SCAN single point with band energies, 3 runs (14 atoms, 36 k-points): from 6 s (bands at 12 k-points) to 14 s (bands at 31 k-points) on 4 vCPUs (Intel Xeon), summing to 28 s.", "r²SCAN single point with band energies, 3 runs (14 atoms, 36 k-points): from 13 s (bands at 157 k-points) to 20 s (bands at 320 k-points) on 16 vCPUs (Intel Xeon), summing to 47 s.", "BoltzTraP2, band interpolation and Boltzmann transport (14 atoms, 6 bands, 172 irreducible k-points): 9 s on 4 vCPUs (Intel Xeon).", "Together these used 15 vCPU-minutes."]}}